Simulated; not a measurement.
{"formula": "CePaO4", "space_group": "I4_1/amd", "property": "band gap", "method": {"name": "HSE06, without phonons or spin–orbit coupling", "program": "dft", "known_error": "We have no test on such magnets, and in our tests on 44 magnetic insulators of 3d metals HSE06 missed the measured gap by 0.7 eV on average."}, "notes": ["Spin–orbit coupling, which is left out, may narrow this gap, as it does those of UO₃'s forms by 0.4 to 1.0 eV (Wei et al., 2025).", "Without it, HSE06's gaps for four of those are 0.3 to 1.3 eV wider than the measured ones.", "HSE06 with spin–orbit coupling isn't set up here for magnets.", "Coordinates of k are in the reciprocal axes of the conventional cell.", "The remaining notes are on the crystal's structure and ground state.", "Few compounds of Pa have been made, so a missing competing phase is likelier than usual.", "r²SCAN leaves the 4f electron of trivalent Ce at the Fermi level, which can make an insulator a metal. A partly filled 4f shell has several states in r²SCAN, and a calculation can end in one that is up to 0.1 eV per atom above the lowest.", "Without a U, r²SCAN can turn an insulating oxide or halide with moments into a metal.", "r²SCAN can give a metal moments that are too large, or that the real one lacks, and can choose the wrong order."], "caution": "The crystal's structure or ground state is in some doubt; see the notes after the results.", "values": {"band_gap_eV": 1.41, "gap_type": "direct", "valence_top_at": "zone-boundary point k = (0.5, 0, 0.5)", "conduction_bottom_at": "zone-boundary point k = (0.5, 0, 0.5)", "least_direct_gap_eV": 1.41, "band_gap_with_spin_orbit_eV": null, "sizes_of_the_largest_moments_within_atomic_spheres_μB": {"Ce": 0.92}}, "structure": {"origin_choice": 2, "cell": {"a": 5.498, "c": 10.873}, "sites": [["Ce", "4a", 0, 0.75, 0.125], ["Pa", "4b", 0, 0.25, 0.375], ["O", "16f", 0.2676, 0, 0]], "relaxed_in": "r²SCAN", "starting_structure": "a calculated one from the Materials Project"}, "ground_state": {"method": "r²SCAN", "program": "dft", "energy_above_hull_meV_per_atom": 21, "band_gap_eV": 0.0, "band_gap_with_spin_orbit_eV": 0.0, "magnetic_order": "ferromagnetic", "kind_of_order_is_decided_in_this_method": false}, "notes_on_the_results": {"notes": ["Both edges belong to the majority spin.", "The structure was relaxed as a metal's, since r²SCAN leaves it no gap.", "The remaining notes are on the crystal's structure and ground state.", "The crystal lies 21 meV per atom above another structure of this formula, one from Alexandria in space group R-3m.", "The magnetic order is undecided, since the lowest states are too close to rank with confidence.", "In its magnetic order, a distortion strains the crystal by up to 0.3%, which is averaged out in the structure that is given.", "Spin–orbit coupling takes the ground state's density of states at the Fermi level from 0.32 to 0.39 per eV per atom."]}, "run_times": {"this_property": ["HSE06 single point with band energies, 2 runs (12 atoms, 5×5×5 k-mesh, spin-polarised): 31 min (bands at 12 k-points) and 32 min (bands at 7 k-points) on 16 vCPUs (Intel Xeon)."]}}